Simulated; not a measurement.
{"formula": "Li4Pu3SbS8", "space_group": "R-3m", "property": "band gap", "method": {"name": "HSE06, without phonons or spin–orbit coupling", "program": "dft", "known_error": "We have no test on such magnets, and in our tests on four magnetic dioxides of actinides HSE06 missed the measured gap by 0.3 eV on average."}, "notes": ["Whether the gap is direct is left open, since the calculated cell is nearly 4 copies of a smaller one, whose bands it folds together.", "Spin–orbit coupling, which is left out, splits a partly filled f shell, and may change this gap markedly.", "The remaining notes are on the crystal's structure and ground state.", "A partly filled 5f shell has several states in r²SCAN, and a calculation can end in one that is up to 0.1 eV per atom above the lowest, with another gap and another ranking of the magnetic orders.", "r²SCAN puts the filled 5f levels of plutonium too high and the empty ones too low, so the real gap may be much wider than r²SCAN's.", "r²SCAN can choose the wrong magnetic order, or give one to a crystal that really has none."], "caution": "The crystal's structure or ground state is in some doubt; see the notes after the results.", "structure": {"cell": {"a": 7.989, "c": 18.476}, "sites": [["Li", "3a", 0, 0, 0], ["Li", "9e", 0.5, 0, 0], ["Pu", "9d", 0.5, 0, 0.5], ["Sb", "3b", 0, 0, 0.5], ["S", "6c", 0, 0, 0.251], ["S", "18h", 0.1649, 0.8351, 0.5841]], "relaxed_in": "r²SCAN", "starting_structure": "a calculated one from the Alexandria database"}, "values": {"band_gap_eV": 1.92, "gap_type": null, "least_direct_gap_eV": null, "band_gap_with_spin_orbit_eV": null}, "ground_state": {"method": "r²SCAN", "program": "dft", "energy_above_hull_meV_per_atom": 22, "band_gap_eV": 0.81, "band_gap_with_spin_orbit_eV": 0.68, "magnetic_order": "ferromagnetic", "kind_of_order_is_decided_in_this_method": false}, "notes_on_the_results": {"notes": ["HSE06 with spin–orbit coupling isn't set up here for magnets. The change that the coupling makes in r²SCAN would leave a gap of 1.78 eV, but what it does to this partly filled shell there needn't hold in HSE06.", "The remaining notes are on the crystal's structure and ground state.", "The ground state's moments on plutonium are the spins alone, without the orbital moments that spin–orbit coupling brings. The real moments on plutonium, and their order, may be quite different, or they may vanish.", "The magnetic order is undecided, since the lowest states are too close to rank with confidence.", "The gap depends on the order: in r²SCAN and on the same k-points, another state, with opposed spins and no net moment, has a gap that is 0.06 eV wider."]}, "run_times": {"this_property": ["HSE06 single point with band energies, 2 runs (16 atoms, 3×3×3 k-mesh, bands at 5 k-points, spin-polarised): 4.0 to 6.3 min each on 16 vCPUs (AMD EPYC).", "PBEsol+U single point, 2 runs (16 atoms, 2×2×2 k-mesh, spin-polarised): 13 to 22 s each on 4 vCPUs (Intel Xeon).", "PBEsol+U search for the lowest filling of the orbitals (16 atoms, 2×2×2 k-mesh, spin-polarised, light settings): 89 s on 4 vCPUs (Intel Xeon).", "Together these used 2.9 vCPU-hours."]}}